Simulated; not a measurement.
{"formula": "InTe", "space_group": "C2/m", "property": "band gap", "method": {"name": "HSE06, without phonons or spin–orbit coupling, but for the values that name the coupling", "program": "dft", "known_error": "In our tests on 27 semiconductors to which it gave under 1 eV, HSE06 missed the measured gap by 0.2 eV on average."}, "notes": ["HSE06's band edges were sought on its k-mesh, at points where the ground state's bands lie at or near their edges, and where its own levels pointed to a narrower gap. So a place that symmetry doesn't fix is usually taken from those bands, and is only rough.", "The change that spin–orbit coupling makes to the gap is from HSE06 made self-consistent with it.", "In our tests on 16 gaps under 4 eV, HSE06 with the coupling was 0.2 eV narrower than measured on average, and it can be 1 eV narrower in an ionic crystal.", "Coordinates of k are in the reciprocal axes of the conventional cell."], "caution": "The crystal's structure or ground state is in some doubt; see the notes after the results.", "structure": {"cell": {"a": 12.181, "b": 4.417, "c": 5.07, "beta": 109.17}, "sites": [["In", "4i", 0.1097, 0, 0.4605], ["Te", "4i", 0.3431, 0, 0.8542]], "relaxed_in": "r²SCAN+rVV10", "starting_structure": "a calculated one from the Alexandria database"}, "values": {"band_gap_eV": 0.65, "gap_type": "indirect", "valence_top_at": "near k = (0.7, 0, −0.28)", "conduction_bottom_at": "zone-boundary point k = (0, 0, 0.5)", "least_direct_gap_eV": 0.9, "least_direct_gap_at": "zone-boundary point k = (0, 0, 0.5)", "band_gap_with_spin_orbit_eV": 0.6, "least_direct_gap_with_spin_orbit_eV": 0.89}, "measured": ["Measured on InTe (tetragonal TlSe-type, I4/mcm): band gap 0.4 eV (77 K, scanning tunnelling spectroscopy).", "Measured on InTe (I4/mcm): band gap 0.22 eV (polycrystal, optical absorption)."], "ground_state": {"method": "r²SCAN+rVV10", "program": "dft", "energy_above_hull_meV_per_atom": 31, "band_gap_eV": 0.4, "band_gap_with_spin_orbit_eV": 0.36, "magnetic_order": "none"}, "notes_on_the_results": {"notes": ["The remaining notes are on the crystal's structure and ground state.", "The crystal lies 31 meV per atom above another structure of this formula, one built by analogy with a form of InSe, in space group R3m."]}, "run_times": {"this_property": ["HSE06 single point with band energies, 2 runs (4 atoms): 4 s (36 k-points, bands at 2 k-points) and 13 s (120 k-points, bands at 7 k-points) on 16 vCPUs (AMD EPYC).", "HSE06+SOC single point with band energies (4 atoms, 36 k-points, bands at 2 k-points): 29 s on 16 vCPUs (AMD EPYC).", "Together these used 12 vCPU-minutes."]}}